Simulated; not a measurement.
{"formula": "C12H12FN5O3", "space_group": "P-1", "property": "electric field gradients and quadrupole couplings", "method": {"name": "r²SCAN+rVV10", "program": "dft", "known_error": "In our tests on 74 crystals, 83 quadrupole couplings of various elements lay typically 10% from the measured ones, and within 25% four times in five, though small ones can be far off."}, "notes": ["The gradients are for atoms at rest. Vzz is the tensor's principal value of largest size. A coupling is the size of eQVzz/h, for the isotope's tabulated quadrupole moment Q (Stone, IAEA, INDC(NDS)-0833, 2021). A site's number counts its element's sites in the structure's order.", "Our tests had no ²H, and no ¹⁴N in a molecule. Where water or a CH₃, NH₃ or NH₄ group turns, a measured coupling is an average, and can be far smaller.", "The remaining notes are on the crystal's structure and ground state.", "In a crystal of molecules, the gap in r²SCAN+rVV10 was typically 35 to 45% narrower than by G₀W₀ in our tests."], "caution": "Some of these results are doubtful; see the notes after them.", "values": {"sites": {"C1": {"Vzz_1e21_V_per_m2": 2.99, "asymmetry": 0.08}, "C2": {"Vzz_1e21_V_per_m2": 3.06, "asymmetry": 0.2}, "C3": {"Vzz_1e21_V_per_m2": -2.79, "asymmetry": 0.41}, "C4": {"Vzz_1e21_V_per_m2": 3.45, "asymmetry": 0.22}, "C5": {"Vzz_1e21_V_per_m2": 2.21, "asymmetry": 0.28}, "C6": {"Vzz_1e21_V_per_m2": -1.05, "asymmetry": 0.39}, "C7": {"Vzz_1e21_V_per_m2": 1.88, "asymmetry": 0.49}, "C8": {"Vzz_1e21_V_per_m2": 2.56, "asymmetry": 0.99}, "C9": {"Vzz_1e21_V_per_m2": -4.41, "asymmetry": 0.84}, "C10": {"Vzz_1e21_V_per_m2": -1.96, "asymmetry": 0.43}, "C11": {"Vzz_1e21_V_per_m2": 3.49, "asymmetry": 0.19}, "C12": {"Vzz_1e21_V_per_m2": -2.88, "asymmetry": 0.79}, "H1": {"Vzz_1e21_V_per_m2": 2.63, "asymmetry": 0.09, "isotope": "2H", "quadrupole_coupling_size_MHz": 0.182, "highest_NQR_line_MHz": 0.141}, "H2": {"Vzz_1e21_V_per_m2": 2.92, "asymmetry": 0.06, "isotope": "2H", "quadrupole_coupling_size_MHz": 0.202, "highest_NQR_line_MHz": 0.155}, "H3": {"Vzz_1e21_V_per_m2": 2.85, "asymmetry": 0.02, "isotope": "2H", "quadrupole_coupling_size_MHz": 0.197, "highest_NQR_line_MHz": 0.149}, "H4": {"Vzz_1e21_V_per_m2": 2.95, "asymmetry": 0.19, "isotope": "2H", "quadrupole_coupling_size_MHz": 0.204, "highest_NQR_line_MHz": 0.163}, "H5": {"Vzz_1e21_V_per_m2": 2.83, "asymmetry": 0.06, "isotope": "2H", "quadrupole_coupling_size_MHz": 0.196, "highest_NQR_line_MHz": 0.15}, "H6": {"Vzz_1e21_V_per_m2": 2.88, "asymmetry": 0.08, "isotope": "2H", "quadrupole_coupling_size_MHz": 0.199, "highest_NQR_line_MHz": 0.153}, "H7": {"Vzz_1e21_V_per_m2": 2.23, "asymmetry": 0.15, "isotope": "2H", "quadrupole_coupling_size_MHz": 0.154, "highest_NQR_line_MHz": 0.121}, "H8": {"Vzz_1e21_V_per_m2": 2.52, "asymmetry": 0.23, "isotope": "2H", "quadrupole_coupling_size_MHz": 0.174, "highest_NQR_line_MHz": 0.14}, "H9": {"Vzz_1e21_V_per_m2": 2.74, "asymmetry": 0.1, "isotope": "2H", "quadrupole_coupling_size_MHz": 0.189, "highest_NQR_line_MHz": 0.147}, "H10": {"Vzz_1e21_V_per_m2": 3.74, "asymmetry": 0.11, "isotope": "2H", "quadrupole_coupling_size_MHz": 0.258, "highest_NQR_line_MHz": 0.201}, "H11": {"Vzz_1e21_V_per_m2": 3.28, "asymmetry": 0.13, "isotope": "2H", "quadrupole_coupling_size_MHz": 0.227, "highest_NQR_line_MHz": 0.177}, "H12": {"Vzz_1e21_V_per_m2": 1.04, "asymmetry": 0.44, "isotope": "2H", "quadrupole_coupling_size_MHz": 0.072, "highest_NQR_line_MHz": 0.062}, "O1": {"Vzz_1e21_V_per_m2": -13.2, "asymmetry": 0.82, "isotope": "17O", "quadrupole_coupling_size_MHz": 8.18, "highest_NQR_line_MHz": 2.23}, "O2": {"Vzz_1e21_V_per_m2": -11.4, "asymmetry": 0.74, "isotope": "17O", "quadrupole_coupling_size_MHz": 7.07, "highest_NQR_line_MHz": 1.95}, "O3": {"Vzz_1e21_V_per_m2": -12.4, "asymmetry": 0.66, "isotope": "17O", "quadrupole_coupling_size_MHz": 7.66, "highest_NQR_line_MHz": 2.14}, "N1": {"Vzz_1e21_V_per_m2": -7.24, "asymmetry": 0.25, "Vzz_axis": "at 50° to its shortest bond (to C)", "isotope": "14N", "quadrupole_coupling_size_MHz": 3.58, "highest_NQR_line_MHz": 2.91}, "N2": {"Vzz_1e21_V_per_m2": -5.71, "asymmetry": 0.61, "Vzz_axis": "at 87° to the line to its nearest atom, an H", "isotope": "14N", "quadrupole_coupling_size_MHz": 2.82, "highest_NQR_line_MHz": 2.55}, "N3": {"Vzz_1e21_V_per_m2": -3.73, "asymmetry": 0.88, "Vzz_axis": "at 90° to the line to its nearest atom, an H", "isotope": "14N", "quadrupole_coupling_size_MHz": 1.84, "highest_NQR_line_MHz": 1.79}, "N4": {"Vzz_1e21_V_per_m2": -7.34, "asymmetry": 0.25, "Vzz_axis": "at 55° to its shortest bond (to C)", "isotope": "14N", "quadrupole_coupling_size_MHz": 3.63, "highest_NQR_line_MHz": 2.95}, "N5": {"Vzz_1e21_V_per_m2": 4.42, "asymmetry": 0.3, "Vzz_axis": "at 86° to the line to its nearest atom, an H", "isotope": "14N", "quadrupole_coupling_size_MHz": 2.19, "highest_NQR_line_MHz": 1.8}, "F": {"Vzz_1e21_V_per_m2": 27.5, "asymmetry": 0.22}}}, "structure": {"cell": {"a": 7.067, "b": 8.214, "c": 10.937, "alpha": 109.1, "beta": 90.36, "gamma": 96.13}, "sites": [["C", "2i", 0.0407, 0.3232, 0.2531], ["C", "2i", 0.0259, 0.8041, 0.8624], ["C", "2i", 0.077, 0.2438, 0.794], ["C", "2i", 0.0829, 0.5665, 0.6747], ["C", "2i", 0.2158, 0.8226, 0.9038], ["C", "2i", 0.2403, 0.0532, 0.6776], ["C", "2i", 0.2738, 0.5782, 0.7146], ["C", "2i", 0.3162, 0.9158, 0.5848], ["C", "2i", 0.3354, 0.7096, 0.8296], ["C", "2i", 0.3517, 0.1446, 0.7897], ["C", "2i", 0.3953, 0.4469, 0.6345], ["C", "2i", 0.4076, 0.0108, 0.2725], ["H", "2i", 0.0336, 0.6733, 0.1693], ["H", "2i", 0.0705, 0.111, 0.0791], ["H", "2i", 0.0339, 0.4651, 0.5853], ["H", "2i", 0.1114, 0.8469, 0.4404], ["H", "2i", 0.1883, 0.3399, 0.2865], ["H", "2i", 0.275, 0.9218, 0.9917], ["H", "2i", 0.2805, 0.3653, 0.9506], ["H", "2i", 0.3067, 0.7205, 0.4125], ["H", "2i", 0.2649, 0.043, 0.2619], ["H", "2i", 0.3359, 0.6546, 0.0872], ["H", "2i", 0.3488, 0.5261, 0.1609], ["H", "2i", 0.4362, 0.2184, 0.4473], ["O", "2i", 0.2872, 0.5375, 0.0837], ["O", "2i", 0.3295, 0.3597, 0.5218], ["O", "2i", 0.4507, 0.5729, 0.3164], ["N", "2i", 0.0681, 0.1173, 0.6817], ["N", "2i", 0.2331, 0.815, 0.4738], ["N", "2i", 0.2444, 0.2651, 0.863], ["N", "2i", 0.4704, 0.8819, 0.1821], ["N", "2i", 0.4948, 0.8896, 0.6176], ["F", "2i", 0.48, 0.2649, 0.1281]], "relaxed_in": "r²SCAN+rVV10", "starting_structure": "a measured one from the Crystallography Open Database"}, "ground_state": {"method": "r²SCAN+rVV10", "program": "dft", "energy_above_hull_meV_per_atom": 193, "magnetic_order": "none"}, "notes_on_the_results": {"notes": ["By Löwdin's projections, N1's p orbital along the axis of Vzz holds 1.56 electrons, and the two across it 1.19 each on average; N2's p orbital along the axis of Vzz holds 1.60 electrons, and the two across it 1.30 each on average; N4's p orbital along the axis of Vzz holds 1.57 electrons, and the two across it 1.19 each on average. These counts move charge from anions to cations, so they compare only between sites with like neighbours, and to about 0.03 electron. In our tests such counts followed large changes of a gradient, but not always those of about 10%.", "Where the asymmetry is near 1, Vzz's sign and axis say little.", "The remaining notes are on the crystal's structure and ground state.", "Its volume ends 8% smaller than in the measured structure from which it began. The calculation leaves out thermal and zero-point expansion."]}, "run_times": {"this_property": ["r²SCAN+rVV10 single point with electric field gradients (66 atoms, 72 k-points): 15 s on 16 vCPUs (AMD EPYC).", "r²SCAN+rVV10 single point (66 atoms, 72 k-points): 74 s on 16 vCPUs (Intel Xeon).", "Together these used 24 vCPU-minutes."]}}